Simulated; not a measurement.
{"formula": "Nb2O5", "space_group": "C2", "property": "second-order optical susceptibility", "method": {"name": "r²SCAN perturbation theory to third order, for the electrons at low frequency with the ions held", "program": "The DFT code, with our own scripts for the figures over directions", "known_error": "In our tests on 17 crystals with gaps over 1.5 eV in r²SCAN, a main entry was typically 15% from the one measured with infrared light and at worst 3 times it, in NaNO₂, and small entries were far rougher."}, "notes": ["The response has local fields but no excitons, and keeps r²SCAN's own gap, which is about 2.3 eV on its k-mesh, though a mesh can miss the band edges.", "d is half of χ⁽²⁾, in Voigt's notation with x along a, y along b and z normal to both. Symmetry, and Kleinman's at low frequency, gives the entries that aren't listed, and all change sign in the inverted crystal.", "A powder's d is Kurtz and Perry's root mean square over orientations, which ignores phase matching. The largest d is a size, without its sign.", "The remaining notes are on the crystal's structure and ground state.", "The gap in r²SCAN is typically 20 to 30% too narrow, by our tests."], "caution": "Some of these results are doubtful; see the notes after them.", "values": {"powder_d_pm_per_V": 8.93, "largest_d_with_pump_and_harmonic_polarised_alike_pm_per_V": 12.8, "light_polarised_for_that_d": "at θ = 36° from z and φ = 96° from x", "d_pm_per_V": {"d23": 11.0, "d16": 6.74, "d22": 0.53, "d14": -0.32}, "refractive_indices_for_light_polarised": {"along b": 2.319, "at θ = 74° from z and φ = 180° from x": 2.431, "at θ = 16° from z and φ = 0° from x": 2.732}, "miller_ratio_pm_per_V": 0.062}, "measured": ["Measured on Nb2O5 (B, C2/c): refractive index 2.64 (at 632.8 nm)."], "structure": {"cell": {"a": 6.089, "b": 5.152, "c": 5.763, "beta": 118.44}, "sites": [["Nb", "4c", 0.1908, 0, 0.7944], ["O", "2a", 0, 0.2421, 0], ["O", "4c", 0.0765, 0.6739, 0.8529], ["O", "4c", 0.1758, 0.0224, 0.4633]], "relaxed_in": "r²SCAN", "starting_structure": "a calculated one from the Materials Project"}, "ground_state": {"method": "r²SCAN", "program": "dft", "energy_above_hull_meV_per_atom": 354, "magnetic_order": "none"}, "notes_on_the_results": {"notes": ["Miller's ratio is the powder's d over the cube of the mean linear susceptibility. The run bounds its own numerical error at 0.01 pm/V in an entry of d.", "A polar vibration, at 17i cm⁻¹, is too near zero to tell whether the crystal would distort.", "The remaining notes are on the crystal's structure and ground state.", "The crystal lies 354 meV per atom above another structure of this formula, a measured one (COD 1528678) in space group C2/c."]}, "run_times": {"this_property": ["r²SCAN DFPT Raman tensors and χ⁽²⁾ with their ground state (7 atoms, 144 k-points, further k-points of its own for the field's response): 32 s on 16 vCPUs (AMD EPYC)."]}}